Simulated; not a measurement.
{"formula": "ZnCm2TiO6", "space_group": "P2_1/c", "property": "refractive index and optical absorption", "method": {"name": "r²SCAN by independent particles, moved to HSE06's gap, without excitons, local fields, phonons or spin–orbit coupling", "program": "dft", "known_error": "We have no test on magnets, and in our tests on 54 other crystals with direct gaps over 1.2 eV, it missed the refractive index measured below the gap by 3% on average."}, "notes": ["In a magnet one shift for all transitions is crude, and those within an ion's own shell, which colour many such crystals, are missing. If p, d or f levels of Cm form a band edge, spin–orbit coupling mixes them, which can brighten a weak or forbidden transition, though not one that parity forbids. r²SCAN misplaces the f levels of Cm, so the transitions from or to them are unreliable.", "Spin–orbit coupling, which is left out, narrows the band gap by an estimated 0.52 eV, and may move the onsets by as much.", "The onsets share the error of HSE06's gap. We have no test on such magnets, and in our tests on four magnetic dioxides of actinides HSE06 missed the measured gap by 0.3 eV on average.", "Coordinates of k are in the reciprocal axes of the conventional cell.", "The remaining notes are on the crystal's structure and ground state.", "Nearly all the compounds of Cm from which the hull is built are copies of like elements' compounds, so a missing competing phase is likelier than usual.", "In a wide-gap oxide of Ti, V, Nb, Ta, Mo or W, the gap in r²SCAN is typically 0 to 15% below the measured edge of absorption, by our tests.", "With spin–orbit coupling a gap in r²SCAN is usually too narrow, so it needn't be nearer the real one than the gap without.", "r²SCAN can choose the wrong magnetic order, or give one to a crystal that really has none."], "structure": {"cell": {"a": 5.428, "b": 5.677, "c": 9.451, "beta": 124.75}, "sites": [["Zn", "2a", 0, 0, 0], ["Cm", "4e", 0.2337, 0.0605, 0.749], ["Ti", "2d", 0.5, 0, 0.5], ["O", "4e", 0.1592, 0.1907, 0.4506], ["O", "4e", 0.2571, 0.711, 0.446], ["O", "4e", 0.3574, 0.0316, 0.2579]], "relaxed_in": "r²SCAN", "starting_structure": "a guess, made by putting other elements into another crystal's structure, with its cell estimated from like compounds, by learned potentials and a fit to DFT's volumes"}, "values": {"refractive_index_at_long_wavelengths": 2.2, "electronic_permittivity": 4.86, "refractive_index_at_589_nm": 2.26, "refractive_index_at_589_nm_by_polarisation": {"at 16° from c": 2.24, "at 19° from a": 2.27, "along b": 2.27}, "birefringence_at_long_wavelengths": 0.032, "birefringence_at_589_nm": 0.037, "abbe_number": 30, "onset_of_direct_absorption_at_1_per_μm_eV": 4.64, "onset_above_band_gap_eV": 0.01, "onset_of_direct_absorption_at_10_per_μm_eV": 4.77, "direct_absorption_at_589_nm_per_μm": 0, "efficiency_of_an_ideal_solar_cell_0.5_μm_thick_by_direct_absorption_percent": 0.0}, "ground_state": {"method": "r²SCAN", "program": "dft", "energy_above_hull_meV_per_atom": 7, "magnetic_order": "antiferromagnetic"}, "notes_on_the_results": {"notes": ["Every transition is moved up by 1.53 eV, which makes the least direct gap 4.63 eV, as in HSE06. That is also its band gap.", "The transition across r²SCAN's least direct gap, at the zone-boundary point k = (0.5, 0, 0), is weak: its Kane energy 2|p|²/m is 0.45 eV, as a mean over polarisations. That is summed over the 2 transitions within about 0.03 eV of the lowest. The first transition at that point whose mean Kane energy is 1 eV or more lies 1.79 eV higher.", "The polarisations' onsets lie close together: their spread, from where one reaches 1 per μm to where all do, is 0.05 eV.", "Up to 12 eV, the mean ε₂, smoothed by 0.1 eV, has peaks of 4.3 at 5.2 eV, 4.1 at 6.5 eV and 6.8 at 8.5 eV."]}, "run_times": {"this_property": ["HSE06 single point with band energies (20 atoms, 24 k-points, bands at 10 k-points, spin-polarised): 5.2 min on 16 vCPUs (Intel Xeon).", "r²SCAN single point with independent-particle optics, 2 runs (20 atoms, 168 k-points, spin-polarised): 2.1 min (1 k-point for the optics, 89 empty bands) and 11 min (113 empty bands, k·p interpolation between the k-points) on 16 vCPUs (Intel Xeon).", "Together these used 4.8 vCPU-hours."]}}